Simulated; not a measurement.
{"formula": "BaAu2Ga2Sn", "space_group": "P-3m1", "property": "Mössbauer parameters", "of": {"nucleus": "119Sn"}, "method": {"name": "r²SCAN", "program": "dft", "known_error": "In our tests its isomer shifts missed 27 measured ones by 0.12 mm/s on average, and its splittings were typically a quarter off, and too large for tin(II)."}, "notes": ["The parameters are for atoms at rest. Velocities are for the γ ray of 23.87 keV. The splitting has the sign of eQVzz, for the excited level's tabulated quadrupole moment Q of −132 mb (Stone, IAEA, INDC(NDS)-0833, 2021).", "The isomer shift is against CaSnO₃ or SnO₂, from the density at the nucleus by a straight line that is fitted to the measured shifts of 27 sites. How well it ranks similar crystals hasn't been tested.", "Spin–orbit coupling is left out, which can move the gradients at and beside Au and Sn. In our tests it moved some heavy elements' by next to nothing, and Bi's in Bi₂Se₃ by over half."], "values": {"sites": {"Sn": {"isomer_shift_mm_per_s": 2.28, "quadrupole_splitting_mm_per_s": 0.22, "Vzz_1e21_V_per_m2": -2.7, "asymmetry": 0, "Vzz_axis": "along c"}}}, "structure": {"cell": {"a": 4.526, "c": 8.094}, "sites": [["Ba", "1a", 0, 0, 0], ["Au", "2d", "1/3", "2/3", 0.318], ["Ga", "2d", "1/3", "2/3", 0.7294], ["Sn", "1b", 0, 0, 0.5]], "relaxed_in": "r²SCAN", "starting_structure": "a calculated one from the Alexandria database"}, "ground_state": {"method": "r²SCAN", "program": "dft", "energy_above_hull_meV_per_atom": 120, "magnetic_order": "none"}, "notes_on_the_results": {"notes": ["At Sn, a coarser mesh of k-points changes the quadrupole splitting by 0.05 mm/s.", "By Löwdin's projections, Sn's valence shell holds 1.50 s and 2.59 p electrons, of which the p orbital along the axis of Vzz holds 0.85 electrons, and the two across it 0.87 each on average. These counts move charge from anions to cations, so they compare only between sites with like neighbours, and to about 0.03 electron. In our tests an imbalance of under 0.2 electron followed the gradient poorly. In a few test crystals an s electron was worth about +3.6 mm/s of shift, and a p electron −0.4."]}, "run_times": {"this_property": ["r²SCAN single point with electric field gradients (6 atoms, 3,240 k-points): 18 s on 16 vCPUs (Intel Xeon).", "r²SCAN single point with electric field gradients (6 atoms, 1,536 k-points): 23 s on 4 vCPUs (Intel Xeon).", "r²SCAN single point (6 atoms, 726 k-points): 24 s on 4 vCPUs (Intel Xeon).", "Together these used 7.9 vCPU-minutes."]}}